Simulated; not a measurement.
{"material": "amorphous SiO₂/largely crystalline HfO₂ with an oxide layer of 75% Tb and 25% Pr", "family": "dipole layers between amorphous silica and largely crystalline hafnia", "design": {"dopant": "Pr", "codopant": "Tb", "share": 75}, "added_cations_1e14_per_cm2": {"Pr": 1.81, "Tb": 5.44}, "method": "Learned potentials made this structure. NEP89 quenched the two films, and PET-MAD relaxed them, and then, with every mass set to 25 u, melted the middle of the stack at 5000 K, held it at 3200 K for 4.5 ps, cooled it to 1400 K in 9 ps and then to 100 K, and relaxed it. r²SCAN in our DFT code at 500 eV (PAW, Γ point, dipole correction) then relaxed it for up to 12 steps, towards 0.12 eV/Å. Atoms tagged 0 stayed where the potentials put them, and those tagged 2 moved as one body. The undoped stacks' and crystalline oxides' values were calculated beforehand in our DFT code, with the same PAW files. A threshold shift is the vacuum step of a blank, which is the same stack with a layer of HfO₂, less this stack's. The learned potential is poor for open 4f shells, so it melted La in place of Pr, and only the DFT relaxation tells the two apart. There Pr is trivalent, with its 4f electrons held in the core, so their levels are left out of the gap. The learned potential is poor for open 4f shells, so it melted Y in place of Tb, and only the DFT relaxation tells the two apart. There Tb is trivalent, with its 4f electrons held in the core, so their levels are left out of the gap.", "check_against_measurements": "This method missed its check: for six elements, differences between mean shifts were 0.32 V off, where 0.25 was allowed and predicting no change gives 0.44. That supports a large change's direction, and not its size. The other quantities are unchecked. No measured shift was compared for Pr. No measured shift was compared for Tb.", "limits": "There is no silicon channel, gate metal or fixed charge, and the layer was put at the interface by hand. The potentials have no explicit long-range electrostatics. PET-MAD's energies favour large dipoles more than r²SCAN's do, so it probably exaggerates differences between layers. The slab's free faces can set its gap. The melt's height is fixed by an assumed volume for each oxide, which the added thickness mostly repeats.", "note": "This is one small glass. Its step scatters from glass to glass by 0.6 to 1.2 V, depending on the layer, so only the mean of many is a prediction. A state's shares are as our DFT code divides it among the atoms, and another division would give other shares.", "caution": "Some of these results are doubtful; see the notes after them.", "zero_of_the_shifts": "The blank only adds HfO₂ to HfO₂, which should shift nothing, yet its vacuum step lies 0.26 ± 0.05 V from that of the stack with no layer, for an unknown cause. So the zero of these shifts is unsure by about that much, and those from the blank were mostly more negative than the measured ones.", "threshold_shift_of_all_cells_V": {"mean": -0.464, "standard_error": 0.074, "cells": 128, "mean_from_the_stack_with_no_layer": -0.199}, "r2SCAN": {"vacuum_step_hafnia_less_silica_eV": -0.076, "slab_gap_eV": 3.941, "highest_filled_state_shares": {"O": 0.95, "Si": 0.0, "Hf": 0.02, "Tb": 0.02, "Pr": 0.0}, "lowest_empty_state_shares": {"O": 0.64, "Si": 0.09, "Hf": 0.14, "Tb": 0.13, "Pr": 0.01}, "threshold_shift_V": -1.306, "largest_force_left_eV_per_angstrom": 0.116, "dopants": {"Pr": {"effective_coordination_number": 6.56, "oxygen_bond_angstrom": 2.472, "share_of_its_oxygens_on_Si": 0.14, "share_of_its_oxygens_on_Hf": 0.57}, "Tb": {"effective_coordination_number": 4.73, "oxygen_bond_angstrom": 2.26, "share_of_its_oxygens_on_Si": 0.26, "share_of_its_oxygens_on_Hf": 0.53}}, "Si_O_Si_bridges": 45, "oxygens_on_one_Si": 6, "O_O_bonds": 0}, "structure_from_the_learned_potentials": {"cell_angstrom": [10.5, 10.5, 29.0], "elements": "O O O O O O O O Si O Si O O O Si O Si O O Si O Si O O Si Si Si O O O Si O O O Si O Si O O O Si O O O O O O O O Si Si Si Si O Si O O O O Si O O Si O Si O Si O O O Si Si Hf O O Hf Hf O O O O Hf O O O O O Hf O Hf O O O O Hf O O Hf O Hf O Hf O O O O O O Hf O O O O Hf Hf Hf O Hf O O Hf O O O Hf O Hf O O O Hf Hf O O Hf O Hf O O O Hf O Hf O O Tb O O Pr O Tb O O Tb O O Tb O O Tb O Pr O Tb", "tags": "00101010110110110010100000011110010101010110100010100010111100111010101121212222121221211112112121121212221122221211212211212212212211211112121111111111111111111111", "positions_angstrom": [[5.346, 7.885, 5.363], [6.791, 5.822, 5.764], [9.554, 0.293, 12.654], [0.037, 2.566, 6.579], [8.654, 5.45, 12.004], [3.437, 4.273, 7.998], [6.244, 4.325, 12.26], [1.665, 0.792, 5.61], [3.758, 9.126, 11.016], [6.086, 0.668, 10.003], [1.586, 2.216, 6.373], [7.278, 4.995, 9.841], [0.297, 9.48, 10.629], [2.336, 8.826, 7.109], [7.194, 10.284, 9.242], [1.964, 3.199, 10.104], [7.77, 0.373, 6.211], [4.191, 5.452, 5.739], [4.29, 3.662, 14.004], [1.474, 7.513, 7.585], [5.656, 7.946, 14.08], [8.383, 5.905, 6.033], [7.542, 0.557, 7.807], [5.347, 9.317, 7.559], [9.937, 8.491, 5.823], [5.214, 8.133, 8.674], [2.143, 9.734, 5.748], [0.532, 4.312, 11.901], [6.43, 6.828, 11.715], [4.031, 8.202, 9.703], [9.834, 0.232, 11.028], [5.153, 6.782, 7.758], [8.458, 3.424, 7.898], [1.577, 2.294, 12.829], [2.932, 2.97, 8.813], [5.065, 9.078, 11.919], [5.375, 6.476, 6.161], [7.92, 0.103, 14.822], [8.534, 5.994, 7.658], [3.561, 0.199, 10.676], [9.028, 3.075, 6.4], [9.752, 8.774, 14.304], [9.862, 4.979, 9.678], [8.937, 9.77, 5.912], [2.412, 8.422, 11.579], [9.098, 7.178, 5.286], [3.725, 9.862, 5.307], [1.899, 6.135, 6.806], [8.532, 10.478, 10.136], [8.52, 4.809, 8.768], [6.222, 8.187, 12.612], [2.922, 4.879, 6.567], [5.168, 9.394, 5.93], [10.449, 7.977, 7.277], [8.704, 9.769, 13.646], [0.84, 8.941, 5.044], [6.677, 8.688, 9.356], [10.483, 1.707, 10.762], [7.0, 9.289, 18.153], [1.042, 2.785, 11.391], [6.382, 10.398, 5.498], [2.355, 1.893, 7.759], [1.096, 8.075, 10.666], [4.297, 2.412, 9.468], [5.531, 3.104, 13.092], [8.192, 1.866, 5.703], [4.75, 1.333, 10.565], [2.261, 3.598, 5.775], [1.504, 7.451, 9.214], [8.988, 4.465, 5.548], [10.073, 5.439, 11.221], [7.123, 5.393, 11.43], [4.034, 2.344, 23.531], [9.42, 0.781, 19.794], [2.745, 4.097, 23.901], [5.529, 7.488, 18.596], [1.369, 4.096, 22.431], [0.247, 9.346, 22.135], [8.026, 5.839, 21.941], [8.021, 9.341, 21.94], [6.87, 4.029, 20.237], [4.031, 9.344, 23.532], [1.987, 3.066, 15.593], [5.5, 5.845, 22.133], [5.185, 7.594, 23.952], [9.334, 3.981, 19.373], [2.773, 9.344, 21.949], [5.65, 4.075, 18.481], [7.143, 2.198, 18.181], [7.368, 2.013, 15.916], [4.555, 9.386, 18.5], [7.991, 7.592, 23.893], [6.88, 0.549, 20.253], [1.688, 4.048, 20.323], [1.368, 7.597, 22.433], [0.176, 5.114, 15.147], [2.74, 0.594, 23.903], [3.12, 9.302, 19.916], [9.412, 7.538, 20.015], [4.037, 5.844, 23.529], [5.972, 3.652, 16.423], [6.62, 4.095, 22.426], [5.799, 0.701, 16.437], [10.431, 7.596, 23.956], [5.187, 4.094, 23.954], [2.743, 7.597, 23.905], [6.866, 5.811, 18.331], [1.683, 5.887, 18.3], [9.279, 9.344, 23.524], [2.776, 5.848, 21.948], [0.249, 2.346, 22.135], [5.495, 9.346, 22.136], [0.847, 7.822, 16.519], [9.281, 2.345, 23.525], [5.6, 0.587, 18.632], [0.552, 0.386, 18.679], [5.183, 0.595, 23.956], [2.906, 2.387, 19.798], [7.99, 0.597, 23.889], [10.43, 0.595, 23.953], [0.46, 7.576, 18.534], [4.88, 7.847, 16.617], [7.992, 4.097, 23.902], [6.885, 7.657, 20.224], [6.612, 0.596, 22.424], [8.023, 2.353, 21.941], [8.282, 9.278, 19.744], [0.252, 5.847, 22.14], [10.434, 4.093, 23.955], [1.612, 0.496, 20.334], [1.366, 0.596, 22.431], [9.281, 5.843, 23.527], [9.406, 2.188, 16.054], [9.547, 6.185, 17.86], [6.615, 7.596, 22.423], [4.127, 7.448, 20.023], [2.958, 5.694, 19.795], [4.177, 3.99, 19.951], [1.896, 9.36, 18.288], [2.775, 2.342, 21.949], [8.365, 5.821, 19.641], [5.497, 2.346, 22.136], [8.23, 2.407, 19.877], [1.478, 2.103, 18.244], [4.328, 2.277, 18.094], [2.766, 8.448, 15.967], [6.608, 2.458, 14.108], [1.636, 7.644, 20.286], [0.335, 4.128, 17.354], [4.11, 0.704, 20.087], [3.953, 2.066, 15.879], [0.269, 6.887, 11.41], [2.523, 0.264, 15.436], [2.008, 4.7, 14.121], [3.096, 6.422, 14.879], [4.418, 5.68, 18.119], [0.806, 1.423, 14.744], [4.997, 2.011, 12.01], [7.485, 7.073, 15.767], [6.635, 9.035, 15.881], [7.613, 9.021, 12.677], [5.371, 5.894, 15.379], [9.765, 9.33, 18.272], [9.613, 6.952, 15.554]]}, "structure_after_r2SCAN": {"cell_angstrom": [10.5, 10.5, 29.0], "elements": "O O O O O O O O Si O Si O O O Si O Si O O Si O Si O O Si Si Si O O O Si O O O Si O Si O O O Si O O O O O O O O Si Si Si Si O Si O O O O Si O O Si O Si O Si O O O Si Si Hf O O Hf Hf O O O O Hf O O O O O Hf O Hf O O O O Hf O O Hf O Hf O Hf O O O O O O Hf O O O O Hf Hf Hf O Hf O O Hf O O O Hf O Hf O O O Hf Hf O O Hf O Hf O O O Hf O Hf O O Tb O O Pr O Tb O O Tb O O Tb O O Tb O Pr O Tb", "tags": "00101010110110110010100000011110010101010110100010100010111100111010101121212222121221211112112121121212221122221211212211212212212211211112121111111111111111111111", "positions_angstrom": [[5.346, 7.885, 5.363], [6.791, 5.822, 5.764], [9.665, -0.064, 12.56], [0.037, 2.566, 6.579], [8.656, 5.422, 11.971], [3.437, 4.273, 7.998], [6.358, 4.152, 12.336], [1.665, 0.792, 5.61], [3.732, 9.084, 11.007], [5.981, 0.514, 9.834], [1.586, 2.216, 6.373], [7.28, 4.862, 9.835], [0.247, 9.262, 10.459], [2.336, 8.826, 7.109], [7.181, 10.196, 9.186], [1.895, 3.174, 10.035], [7.77, 0.373, 6.211], [4.191, 5.452, 5.739], [4.547, 3.149, 14.014], [1.474, 7.513, 7.585], [5.562, 7.631, 13.948], [8.383, 5.905, 6.033], [7.542, 0.557, 7.807], [5.347, 9.317, 7.559], [9.937, 8.491, 5.823], [5.214, 8.133, 8.674], [2.143, 9.734, 5.748], [0.413, 4.058, 11.853], [6.306, 6.633, 11.563], [4.002, 8.213, 9.661], [9.843, 0.026, 10.931], [5.153, 6.782, 7.758], [8.458, 3.424, 7.898], [1.673, 2.046, 12.618], [2.932, 2.97, 8.813], [5.06, 8.982, 11.875], [5.375, 6.476, 6.161], [8.174, -0.4, 14.723], [8.534, 5.994, 7.658], [3.509, 0.152, 10.674], [9.028, 3.075, 6.4], [9.836, 8.2, 13.98], [9.872, 4.959, 9.645], [8.937, 9.77, 5.912], [2.391, 8.37, 11.565], [9.098, 7.178, 5.286], [3.725, 9.862, 5.307], [1.899, 6.135, 6.806], [8.477, 10.378, 10.125], [8.52, 4.809, 8.768], [6.151, 7.959, 12.515], [2.922, 4.879, 6.567], [5.168, 9.394, 5.93], [10.449, 7.977, 7.277], [8.834, 9.305, 13.469], [0.84, 8.941, 5.044], [6.708, 8.59, 9.302], [10.478, 1.5, 10.653], [7.357, 8.578, 17.845], [1.002, 2.604, 11.275], [6.382, 10.398, 5.498], [2.355, 1.893, 7.759], [1.118, 7.917, 10.644], [4.271, 2.401, 9.494], [5.795, 2.76, 13.044], [8.192, 1.866, 5.703], [4.732, 1.233, 10.49], [2.261, 3.598, 5.775], [1.547, 7.333, 9.189], [8.988, 4.465, 5.548], [10.084, 5.303, 11.216], [7.122, 5.25, 11.421], [4.38, 1.611, 23.206], [9.768, 0.09, 19.42], [3.091, 3.364, 23.576], [5.849, 6.78, 18.344], [1.714, 3.363, 22.106], [0.592, 8.613, 21.809], [8.372, 5.106, 21.615], [8.366, 8.608, 21.614], [7.206, 3.308, 19.935], [4.376, 8.611, 23.206], [2.159, 2.496, 15.362], [5.845, 5.112, 21.808], [5.531, 6.861, 23.627], [9.647, 3.292, 19.049], [3.118, 8.611, 21.623], [5.964, 3.393, 18.229], [7.438, 1.512, 17.892], [7.613, 1.45, 15.703], [4.959, 8.697, 18.313], [8.336, 6.86, 23.567], [7.234, -0.155, 19.937], [1.993, 3.339, 19.986], [1.714, 6.864, 22.107], [0.356, 4.502, 14.885], [3.086, -0.139, 23.577], [3.445, 8.596, 19.605], [9.764, 6.84, 19.69], [4.382, 5.111, 23.204], [6.26, 3.04, 16.19], [6.965, 3.362, 22.101], [6.0, 0.096, 16.167], [10.777, 6.864, 23.631], [5.532, 3.362, 23.628], [3.088, 6.864, 23.579], [7.178, 5.118, 18.038], [1.997, 5.179, 17.942], [9.625, 8.611, 23.198], [3.122, 5.115, 21.622], [0.594, 1.613, 21.81], [5.841, 8.613, 21.811], [1.117, 7.169, 16.163], [9.627, 1.612, 23.199], [5.903, -0.066, 18.376], [0.912, -0.324, 18.32], [5.528, -0.138, 23.63], [3.213, 1.707, 19.492], [8.335, -0.136, 23.563], [10.775, -0.138, 23.627], [0.794, 6.864, 18.179], [5.095, 7.207, 16.436], [8.338, 3.364, 23.576], [7.249, 6.936, 19.915], [6.958, -0.137, 22.098], [8.369, 1.62, 21.615], [8.639, 8.584, 19.419], [0.597, 5.114, 21.814], [10.779, 3.36, 23.629], [1.934, -0.239, 19.99], [1.712, -0.137, 22.105], [9.626, 5.11, 23.201], [9.666, 1.643, 15.844], [9.822, 5.525, 17.522], [6.961, 6.863, 22.097], [4.453, 6.724, 19.746], [3.259, 5.002, 19.469], [4.49, 3.319, 19.682], [2.276, 8.654, 17.925], [3.12, 1.609, 21.624], [8.685, 5.143, 19.342], [5.842, 1.613, 21.81], [8.579, 1.701, 19.567], [1.818, 1.404, 17.892], [4.625, 1.629, 17.853], [3.05, 7.845, 15.599], [6.98, 2.031, 13.843], [1.972, 6.927, 19.939], [0.584, 3.458, 17.073], [4.428, 0.03, 19.8], [4.105, 1.434, 15.692], [0.395, 6.684, 11.41], [2.672, -0.284, 15.129], [2.206, 4.148, 13.908], [3.334, 5.853, 14.584], [4.731, 4.983, 17.803], [0.938, 0.916, 14.492], [5.169, 1.81, 11.907], [7.618, 6.424, 15.352], [6.829, 8.433, 15.654], [7.593, 8.714, 12.57], [5.562, 5.275, 15.221], [10.114, 8.624, 17.943], [9.794, 6.328, 15.276]]}, "notes_on_the_results": {"known_limit": "Where our DFT code holds a lanthanide's 4f shell in the core, it uses pslibrary's PAW files with an added f projector. That projector was set by agreement with VASP, so a repeat in VASP isn't wholly independent. "}, "run_times": ["melt and quench of 2 cells with the learned potential PET-MAD, 64 runs (164 atoms): 2,642 to 5,636 s each on 4 vCPUs (AMD EPYC, Intel Xeon).", "r²SCAN relaxation in our DFT code, 128 runs (164 atoms): 145 to 1,518 s each on 16 vCPUs (AMD EPYC, Intel Xeon).", "HSE06 single point in our DFT code, 4 runs (164 atoms): 459 to 726 s each on 16 vCPUs (AMD EPYC)."]}